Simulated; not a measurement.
{"formula": "ZrPdCu2", "space_group": "Cmcm", "property": "Bader charges", "method": {"name": "r²SCAN, with Bader's analysis of the density", "program": "our DFT code", "known_error": "In our tests on over 100 crystals, our DFT code's and VASP's mean charges of an element differed by 0.01 e in the median, and by about 0.3 e at most, in perchlorates, where our DFT code's match a calculation with all the electrons."}, "notes": ["A Bader charge is not an oxidation state: in a salt it's usually smaller, and in an alloy it also counts how the atoms share the space.", "Our own script averages the atoms' charges, and gives any maximum of the density on a bond between two like atoms of a non-metal or metalloid to those atoms.", "Electrons between the atoms, as in an electride, count as an atom's unless the density has a maximum there."], "values": {"mean_charges_e": {"Zr": 1.66, "Pd": -0.9, "Cu": -0.38}, "mean_basin_volumes_Å3": {"Zr": 13.1, "Pd": 18.6, "Cu": 13.7}}, "structure": {"cell": {"a": 6.124, "b": 7.242, "c": 5.326}, "sites": [["Zr", "4c", 0, 0.2064, 0.25], ["Pd", "4c", 0, 0.7883, 0.25], ["Cu", "8e", 0.3006, 0, 0]], "relaxed_in": "r²SCAN", "starting_structure": "a calculated one from the Alexandria database"}, "ground_state": {"method": "r²SCAN", "program": "our DFT code", "energy_above_hull_meV_per_atom": 55, "magnetic_order": "none"}, "run_times": {"this_property": ["Our DFT code, r²SCAN single point with Bader charges (8 atoms, 768 k-points): 44 s on 4 vCPUs (Intel Xeon)."]}}